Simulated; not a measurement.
{"formula": "Li2ZnI3Br", "space_group": "Pmn2_1", "property": "relaxed structure and formation energy", "method": {"name": "r²SCAN+rVV10", "program": "our DFT code"}, "notes": ["A learned potential took the relaxation's first steps, and DFT finished it. No distortion of lower symmetry was looked for, except any that an order of spins or orbitals brings, so the crystal may be unstable against one.", "The values with spin–orbit coupling rest on a further run, with no atom moved. All the others leave it out. In our tests on six compounds, our DFT code and VASP differed by 0.01 eV per atom on average in the coupling's effect on the formation energy.", "The hull is built from a list of measured and predicted phases of these elements, in the same method. Most of those were relaxed by a learned potential and then loosely by DFT, which in a few left the potential's cell as it was.", "A label such as I1 counts that element's sites, in the structure's order.", "The formation energy is relative to bcc Li, hcp Zn, solid I₂ and solid Br₂.", "Our list of phases has no other structure of this formula, so none was compared.", "The gap of a halide in r²SCAN+rVV10 is typically 25 to 35% too narrow, by our tests.", "With spin–orbit coupling a gap in r²SCAN+rVV10 is usually too narrow, so it needn't be nearer the real one than the gap without."], "values": {"formation_energy_eV_per_atom": -1.146, "energy_above_hull_meV_per_atom": 28, "cohesive_energy_eV_per_atom": 2.68, "band_gap_eV": 4.04, "gap_is_direct": true, "least_direct_gap_eV": 4.04, "density_g_per_cm3": 3.97, "volume_Å3_per_atom": 32.27, "magnetic_order": "none", "formation_energy_with_spin_orbit_eV_per_atom": -1.134, "band_gap_with_spin_orbit_eV": 3.75, "least_direct_gap_with_spin_orbit_eV": 3.75, "dimensions_of_bonding": 3, "is_polar": true, "nearest_neighbours_Å": {"Zn–Br": 2.44, "Li–Br": 2.51, "Zn–I": 2.61}, "neighbours": {"Li": "1 Br at 2.51 Å and 3 I (1 at 2.74, 1 at 2.76 and 1 at 2.77 Å) [LiBrI₃ tetrahedron, angles 103 to 115°]", "Zn": "1 Br at 2.44 Å and 3 I at 2.61 Å [ZnBrI₃ tetrahedron, angles 106 to 115°]", "I1": "1 Zn at 2.61 Å and 2 Li at 2.74 Å", "I2": "1 Zn at 2.61 Å and 2 Li at 2.76 and 2.77 Å", "Br": "1 Zn at 2.44 Å and 2 Li at 2.51 Å"}, "lowest_mixture_of_other_formulas": [{"formula": "ZnI2", "space_group": "I4_1/acd", "share_of_atoms": 0.429, "formation_energy_eV_per_atom": -0.673, "structure_is_from": "the Materials Project"}, {"formula": "LiBr", "space_group": "Fm-3m", "share_of_atoms": 0.286, "formation_energy_eV_per_atom": -1.736, "structure_is_from": "the Materials Project"}, {"formula": "LiI", "space_group": "Fm-3m", "share_of_atoms": 0.286, "formation_energy_eV_per_atom": -1.365, "structure_is_from": "the Materials Project"}], "energy_above_that_mixture_meV_per_atom": 28}, "structure": {"cell": {"a": 8.671, "b": 7.477, "c": 6.968}, "sites": [["Li", "4b", 0.2386, 0.1852, 0], ["Zn", "2a", 0, 0.3216, 0.4816], ["I", "2a", 0, 0.6439, 0.6251], ["I", "4b", 0.2529, 0.1717, 0.604], ["Br", "2a", 0, 0.3305, 0.1309]], "relaxed_in": "r²SCAN+rVV10", "before_relaxation": {"source": "a calculated one, made by putting other elements into a structure from the Materials Project or the Crystallography Open Database and relaxing it with the learned potential PET-OMat", "space_group": "Pmn2_1", "cell": {"a": 8.999, "b": 7.637, "c": 7.188}, "sites": [["Li", "4b", 0.2381, 0.1847, 0], ["Zn", "2a", 0, 0.3176, 0.4848], ["I", "2a", 0, 0.6441, 0.606], ["I", "4b", 0.2438, 0.1677, 0.6093], ["Br", "2a", 0, 0.3093, 0.1387]]}}, "notes_on_the_results": {"notes": ["Through its 3 I and 1 Br, Li shares corners with 4 Li (Li–Br/I–Li 107 to 111°) and 4 Zn. Through its 3 I and 1 Br, Zn shares corners with 8 Li.", "No moments survive from a start with parallel spins.", "The band gap is direct, at Γ."], "on_the_method": {"known_error": "On compounds with a large volume per atom in our tests, it missed measured formation enthalpies by 0.06 eV per atom and volumes by 1.7% on average. Its competing phases and elements may have used any of our builds. Put on one zero, their energies agreed within 0.13 meV per atom in nine of ten, but about one magnetic run in fifty ended in another state."}}, "run_times": {"relaxation_and_ground_state": ["The learned potential PET-MAD, first guess at the structure, which DFT may not use (14 atoms): 20 s on 4 vCPUs (AMD EPYC).", "Our DFT code, r²SCAN+rVV10 single point, 3 runs (14 atoms): from 28 s (3×3×3 k-mesh) to 55 s (96 k-points) on 4 vCPUs (Intel Xeon), summing to 1.9 min.", "Our DFT code, r²SCAN+rVV10 relaxation (14 atoms, 24 k-points, 5 steps): 18 s on 16 vCPUs (Intel Xeon).", "Our DFT code, r²SCAN+rVV10 single point with band energies (14 atoms, 24 k-points, bands at 54 k-points): 18 s on 16 vCPUs (Intel Xeon).", "Our DFT code, r²SCAN+rVV10 single point with band energies, 2 runs (14 atoms, 24 k-points): 37 s (bands at 6 k-points) and 41 s (bands at 15 k-points) on 4 vCPUs (Intel Xeon).", "Our DFT code, r²SCAN+rVV10+SOC single point with band energies, 2 runs (14 atoms, 3×3×3 k-mesh): 17 s (bands at 13 k-points) and 18 s (with a search for the band edges over many further k-points) on 16 vCPUs.", "Together these used 33 vCPU-minutes."]}}